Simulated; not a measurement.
{"film": "amorphous InGaZnO₄", "guest": "Mo", "charge": "+5", "method": "Plane-wave PAW DFT in our DFT code, at Γ, in fixed periodic cells with one added atom of the guest. Many starts were proposed by a learned potential, and r²SCAN found every structure here, with a cutoff of 330 eV, coarse grids and a held total spin. Energies are single points at those structures, with a free spin and the program's search for lower electronic states, in r²SCAN, r²SCAN+rVV10 and PBEsol at 570 eV, and in HSE06 and DD-PBE0 at 510 eV. (The cutoffs are smooth, and the program's warnings quote their upper ends, 10% higher.) Another method may prefer another site, spin or path than r²SCAN's. DD-PBE0 is PBE0 with 1/ε∞ of exact exchange, here 0.25. A full shell with a wide gap was tested for a magnetic state only in r²SCAN. There is no spin–orbit coupling, and no thermal or zero-point term. A cell's highest filled and lowest empty Kohn–Sham levels are given where they lie at the guest, shifted for its images, which can put them outside the gap.", "cells": "The film is modelled by 6 periodic cells, with no surface, which were chosen from 8 for a low energy and a wide gap. First the learned potential PET-MAD-S 1.6 quenched them from the melt at a median rate of about 60 K/ps, with springs to keep hot anions from pairing. r²SCAN, in an earlier build of our DFT code, then aged each by keeping whichever of over 100 local disturbances lowered it, and r²SCAN+rVV10 relaxed it to zero stress. This record uses 3 of them.", "check_against_measurements": "This film and charge haven't been checked. In the method's main check, which it missed, singly charged ions' barriers in SiO₂ and As₂Se₃ were about a quarter too low. Six looser comparisons were from 56% too low to 31% too high, and four disputed or doubtful measurements were missed by factors of 2 to 9.", "known_errors": "Cells' barriers scatter by a median 21% of their mean. A missed chain leaves a barrier too high, and a missed site too low. Searched twice as hard from another seed, 11 barriers under 2.8 eV moved by a mean of 7% (37% at worst). Higher ones are usually too high: 11 moved by a mean of 12% (39% at worst), mostly downwards. The RPA, at r²SCAN's structures, differed from 113 full shells' barriers by a mean of 4%, and VASP's r²SCAN from 14 barriers by 1%. In cells four times as large, 9 barriers at charge +1 moved by a mean of 1.4%, and 3 other saddles weren't found again. Real films have rarer and deeper traps, and other defects, than a few small cells do.", "film_alone": {"atoms_in_a_cell": {"Ga": 15, "In": 15, "O": 60, "Zn": 15}, "density_g_per_cm3": 6.12, "r²SCAN_permittivity_at_Γ_as_a_median_of_three_cells": {"static": 12.6, "optical": 3.97}, "gap_at_Γ_eV": {"r²SCAN": 1.51, "r²SCAN+rVV10": 1.47, "PBEsol": 0.96, "HSE06": 2.66, "DD-PBE0": 3.38}}, "definitions": "A cell's barrier is the highest top on the lowest chain of hops found that takes the guest from its lowest site to a site at least 10 Å away, and counts from the lowest site. The search, in r²SCAN, pulled the guest from the low sites in many directions, ran elastic bands between some of them, converged the saddles that mattered, and relaxed to both sides of each. The other methods were run only at the first site and r²SCAN's one or two highest tops, so they can miss their own highest. It's that atom's own barrier, with no field and no other defect. The charge is the whole cell's, and the barrier has no correction for its images. The film's strain energy is that of its atoms as they stand, with the guest taken away, over the untouched film. Its lasting change compares the last site with the first, each emptied and relaxed. Two of the film's atoms count as bonded up to 0.33 Å over their covalent radii's sum, unless both are Si, Ge, B or P and they share two or more N, O or C neighbours. A bond is listed as broken or made only if their distance also changes by over 0.5 Å, and a metal's contacts with metals, Si or Ge aren't listed.", "mean_barrier_eV": {"r²SCAN": 6.92, "r²SCAN+rVV10": 6.93, "PBEsol": 6.62, "HSE06": 6.88, "DD-PBE0": 6.88}, "methods_spread_percent_of_r²SCAN's": 4, "methods_agree_on_the_cells'_order": true, "rates": {"about": "log₁₀ of the rate a second of such a move, from each method's mean barrier, with an assumed prefactor of 10¹³ a second, no field, and the film and the charge unchanged. An error of 0.2 eV is 1.5 powers of ten at 400 °C.", "100 °C": {"r²SCAN": -80.5, "r²SCAN+rVV10": -80.6, "PBEsol": -76.4, "HSE06": -79.9, "DD-PBE0": -79.9, "r²SCAN's_slowest_and_fastest_cells": [-92.3, -63.9]}, "400 °C": {"r²SCAN": -38.8, "r²SCAN+rVV10": -38.9, "PBEsol": -36.6, "HSE06": -38.5, "DD-PBE0": -38.5, "r²SCAN's_slowest_and_fastest_cells": [-45.4, -29.6]}}, "by_cell": {"cell 1": {"search": "193 pulls and 7 bands met 223 sites and 9 converged saddles, in 14,916 force calls, of which the last 5,739 gained little or nothing.", "barrier_eV": {"r²SCAN": 7.26, "r²SCAN+rVV10": 7.25, "PBEsol": 6.8, "HSE06": 7.34, "DD-PBE0": 7.35}, "r²SCAN": {"lowest_site": {"film's_bonds_changed": {"broken": {"Ga–O": 1, "In–O": 5, "Zn–O": 13}, "made": {"Ga–O": 1, "In–O": 4, "Zn–O": 11}}, "neighbours_Å": "O 1.73, O 1.74, O 1.78, O 1.82", "guest's_Bader_charge_e": 2.73, "cell's_moment_μB": 1.0, "guest's_Hirshfeld_moment_μB": 0.01, "film's_strain_energy_eV": 13.71, "atoms_within_3.6_Å_of_the_guest_xyz": "O 0.99 -1.35 -0.46; O -1.60 -0.66 -0.07; O 0.27 0.50 1.69; O 0.15 1.42 -1.13; Zn -2.97 -0.39 1.57; In -1.67 -1.19 -2.71; In 0.07 -1.24 3.18; O -2.82 1.54 1.27; O 0.14 0.05 -3.47; O -2.85 0.39 -2.00; In 0.59 3.50 -0.44"}, "highest_top": {"distance_from_the_lowest_site_Å": 6.3, "film's_bonds_changed_since_then": {"broken": {"Ga–O": 7, "In–O": 9, "Zn–O": 3}, "made": {"Ga–O": 2, "In–O": 9, "Zn–O": 1}}, "neighbours_Å": "O 1.74, O 1.77, O 1.79, O 1.83, O 2.68", "guest's_Bader_charge_e": 2.65, "cell's_moment_μB": 1.0, "guest's_Hirshfeld_moment_μB": 0.01, "film's_strain_energy_eV": 17.9, "atoms_within_3.6_Å_of_the_guest_xyz": "O 1.09 -0.67 1.18; O 0.75 0.33 -1.57; O -0.89 1.46 0.55; O -0.84 -1.60 -0.32; O 1.79 1.82 0.82; Zn -0.38 0.77 2.67; Ga -1.88 -1.79 1.32; In -1.19 -0.59 -2.73; O -2.74 -0.16 -1.34; Ga 0.85 3.03 -0.10; O -2.43 -0.25 2.12; O 3.07 -0.76 -0.98; In -2.93 1.59 -0.36; O -0.07 3.13 -1.57; O -0.60 -2.67 2.30; Zn 0.86 1.97 -2.88"}, "hops": [{"top_eV": 4.01, "top_is": "the highest point of a pull or a band, as no saddle converged", "neighbours_at_the_top_Å": "O 1.72, O 1.73, O 1.77, O 1.90", "next_site_eV": 0.18, "neighbours_there_Å": "O 1.73, O 1.74, O 1.78, O 1.83", "guest_moves_Å": 0.1, "film's_largest_move_Å": 1.0, "lesser_sites_passed": 4}, {"top_eV": 4.38, "neighbours_at_the_top_Å": "O 1.73, O 1.82, O 1.83, O 1.85, O 2.47, O 2.63", "next_site_eV": 1.69, "neighbours_there_Å": "O 1.76, O 1.76, O 1.90, O 1.98, O 2.00, O 2.45", "guest_moves_Å": 4.7, "film's_largest_move_Å": 3.1, "lesser_sites_passed": 8}, {"top_eV": 7.26, "top_is": "the highest point of a pull or a band, as no saddle converged", "neighbours_at_the_top_Å": "O 1.74, O 1.77, O 1.79, O 1.83, O 2.68", "next_site_eV": 1.59, "neighbours_there_Å": "O 1.77, O 1.78, O 1.84, O 1.87, O 2.05", "guest_moves_Å": 1.9, "film's_largest_move_Å": 2.6}, {"top_eV": 4.65, "top_is": "the highest point of a pull or a band, as no saddle converged", "neighbours_at_the_top_Å": "O 1.76, O 1.77, O 1.78, O 1.79", "next_site_eV": 1.65, "neighbours_there_Å": "O 1.77, O 1.82, O 1.83, O 1.93, O 2.12, O 2.42", "guest_moves_Å": 0.7, "film's_largest_move_Å": 1.6}, {"top_eV": 7.03, "top_is": "the highest point of a pull or a band, as no saddle converged", "neighbours_at_the_top_Å": "O 1.79, O 1.83, O 1.85, O 1.89, O 2.25, O 2.36", "next_site_eV": 2.9, "neighbours_there_Å": "O 1.80, O 1.86, O 1.87, O 1.88, O 2.12, O 2.12", "guest_moves_Å": 3.2, "film's_largest_move_Å": 4.7, "lesser_sites_passed": 3}, {"top_eV": 5.14, "neighbours_at_the_top_Å": "O 1.80, O 1.82, O 1.85, O 1.90, O 2.00", "next_site_eV": 3.77, "neighbours_there_Å": "O 1.78, O 1.79, O 1.84, O 1.90, O 2.00, O 2.60", "guest_moves_Å": 1.9, "film's_largest_move_Å": 2.1, "lesser_sites_passed": 4}], "film's_bonds_changed_at_the_end": {"broken": {"Ga–O": 12, "In–O": 22, "Zn–O": 11}, "made": {"Ga–O": 12, "In–O": 20, "Zn–O": 10}}, "lasting_change_in_the_film_eV": 2.04}}, "cell 2": {"search": "142 pulls and 6 bands met 164 sites and 3 converged saddles, in 10,137 force calls, of which the last 5,457 gained little or nothing.", "barrier_eV": {"r²SCAN": 7.8, "r²SCAN+rVV10": 7.82, "PBEsol": 7.6, "HSE06": 7.5, "DD-PBE0": 7.48}, "r²SCAN": {"lowest_site": {"film's_bonds_changed": {"broken": {"Ga–O": 2, "In–O": 8, "Zn–O": 4}, "made": {"Ga–O": 2, "In–O": 9, "Zn–O": 4}}, "neighbours_Å": "O 1.72, O 1.83, O 1.85, O 1.93, O 2.15", "guest's_Bader_charge_e": 2.81, "cell's_moment_μB": 1.0, "guest's_Hirshfeld_moment_μB": 0.01, "film's_strain_energy_eV": 12.17, "atoms_within_3.6_Å_of_the_guest_xyz": "O -0.99 1.14 0.81; O 0.78 1.13 -1.21; O 1.58 -0.18 0.94; O -0.81 -1.67 0.54; O -1.24 -0.41 -1.72; O 1.52 -1.62 -1.79; Zn 1.48 -0.04 2.90; Zn -1.76 -1.50 2.34; Ga -2.85 0.67 -1.52; O -0.36 -0.43 3.30; In -2.16 -2.41 -1.08; In 2.36 0.22 -2.46; O -3.42 -0.64 -0.18"}, "highest_top": {"distance_from_the_lowest_site_Å": 7.0, "film's_bonds_changed_since_then": {"broken": {"Ga–O": 3, "In–O": 12, "Zn–O": 13}, "made": {"Ga–O": 3, "In–O": 10, "Zn–O": 12}}, "neighbours_Å": "O 1.74, O 1.82, O 1.93, O 2.00, O 2.72, O 2.77, In 2.93", "guest's_Bader_charge_e": 2.41, "cell's_moment_μB": 1.0, "guest's_Hirshfeld_moment_μB": 0.61, "highest_filled_level": {"over_the_film's_valence_edge_eV": -0.11, "share_on_the_guest": 0.44}, "film's_strain_energy_eV": 13.41, "atoms_within_3.6_Å_of_the_guest_xyz": "O 0.96 -0.69 1.28; O 0.67 1.67 -0.28; O -1.65 0.85 0.53; O 1.04 -0.50 -1.63; O -0.14 -2.71 0.14; O -1.29 0.22 -2.44; Zn -0.17 -1.96 -2.06; Zn 2.61 -1.17 -0.29; In -1.52 -1.98 1.54; O -2.58 -1.40 -0.34; Ga 1.79 0.75 2.28; Ga 0.30 0.88 -2.96; O -0.05 0.87 3.13; Zn -3.34 0.42 -0.48; O 3.25 0.10 1.11; In -1.61 2.04 2.42"}, "hops": [{"top_eV": 6.29, "top_is": "the highest point of a pull or a band, as no saddle converged", "neighbours_at_the_top_Å": "O 1.78, O 1.80, O 1.81, O 1.93, O 2.02", "next_site_eV": 0.6, "neighbours_there_Å": "O 1.71, O 1.85, O 1.87, O 2.00, O 2.03, O 2.79", "guest_moves_Å": 0.1, "film's_largest_move_Å": 0.7}, {"top_eV": 6.33, "top_is": "the highest point of a pull or a band, as no saddle converged", "neighbours_at_the_top_Å": "O 1.77, O 1.88, O 1.90, O 2.05, O 2.39", "next_site_eV": 3.18, "neighbours_there_Å": "O 1.84, O 1.85, O 1.88, O 1.94, O 2.15", "guest_moves_Å": 3.2, "film's_largest_move_Å": 3.8}, {"top_eV": 4.43, "top_is": "the highest point of a pull or a band, as no saddle converged", "neighbours_at_the_top_Å": "O 1.74, O 1.90, O 1.96, O 1.97, O 2.04", "next_site_eV": 3.22, "neighbours_there_Å": "O 1.84, O 1.91, O 1.95, O 1.98, O 2.06, O 2.29", "guest_moves_Å": 2.0, "film's_largest_move_Å": 2.3, "lesser_sites_passed": 2}, {"top_eV": 7.8, "top_is": "the highest point of a pull or a band, as no saddle converged", "neighbours_at_the_top_Å": "O 1.74, O 1.82, O 1.93, O 2.00, O 2.72, O 2.77, In 2.93", "next_site_eV": 2.78, "neighbours_there_Å": "O 1.75, O 1.80, O 1.83, O 1.88, O 2.33, O 2.33", "guest_moves_Å": 1.2, "film's_largest_move_Å": 1.4}, {"top_eV": 6.29, "top_is": "the highest point of a pull or a band, as no saddle converged", "neighbours_at_the_top_Å": "O 1.73, O 1.80, O 1.88, O 1.96, O 2.02", "next_site_eV": 3.42, "neighbours_there_Å": "O 1.74, O 1.83, O 1.87, O 1.88, O 2.09, O 2.49", "guest_moves_Å": 1.8, "film's_largest_move_Å": 1.5}, {"top_eV": 7.44, "top_is": "the highest point of a pull or a band, as no saddle converged", "neighbours_at_the_top_Å": "O 1.79, O 1.80, O 1.90, O 1.92, O 2.13, O 2.28", "next_site_eV": 5.08, "neighbours_there_Å": "O 1.71, O 1.83, O 1.90, O 1.93, O 2.02, O 2.78", "guest_moves_Å": 3.3, "film's_largest_move_Å": 1.8, "lesser_sites_passed": 1}], "film's_bonds_changed_at_the_end": {"broken": {"Ga–O": 5, "In–O": 13, "Zn–O": 17}, "made": {"Ga–O": 6, "In–O": 12, "Zn–O": 17}}, "lasting_change_in_the_film_eV": 0.93}}, "cell 3": {"search": "274 pulls and 9 bands met 276 sites and 7 converged saddles, in 18,735 force calls, of which the last 4,613 gained little or nothing.", "barrier_eV": {"r²SCAN": 5.69, "r²SCAN+rVV10": 5.72, "PBEsol": 5.45, "HSE06": 5.8, "DD-PBE0": 5.82}, "r²SCAN": {"lowest_site": {"film's_bonds_changed": {"broken": {"Ga–O": 8, "In–O": 10, "Zn–O": 14}, "made": {"Ga–O": 10, "In–O": 6, "Zn–O": 11}}, "neighbours_Å": "O 1.74, O 1.82, O 1.87, O 1.95, O 2.19, O 2.21", "guest's_Bader_charge_e": 2.84, "cell's_moment_μB": 1.0, "film's_strain_energy_eV": 12.32, "atoms_within_3.6_Å_of_the_guest_xyz": "O -1.48 0.85 -0.35; O -0.73 -1.65 0.17; O 0.68 -0.58 -1.64; O 0.04 0.20 1.93; O 2.11 -0.44 0.37; O 0.95 1.88 -0.67; Zn -0.78 -1.24 -2.71; Ga -0.54 -1.40 2.78; Zn -2.80 -1.58 0.32; Zn 0.44 1.90 -2.67; In 2.92 1.69 0.11; O 0.90 -2.49 2.14; In 2.74 -1.29 -1.58; Ga 2.57 -1.69 1.62; O -2.33 -1.34 2.24; Zn 0.06 -3.54 0.36"}, "highest_top": {"distance_from_the_lowest_site_Å": 5.5, "film's_bonds_changed_since_then": {"broken": {"Ga–O": 14, "In–O": 11, "Zn–O": 16}, "made": {"Ga–O": 12, "In–O": 10, "Zn–O": 15}}, "neighbours_Å": "O 1.75, O 1.77, O 1.80, O 1.88, O 2.31", "guest's_Bader_charge_e": 2.73, "cell's_moment_μB": 1.0, "guest's_Hirshfeld_moment_μB": 0.01, "film's_strain_energy_eV": 17.78, "atoms_within_3.6_Å_of_the_guest_xyz": "O -0.88 -1.46 -0.40; O -0.16 0.83 1.55; O -0.13 1.26 -1.28; O 1.69 -0.53 -0.61; O 0.81 -1.49 1.57; O -2.75 0.58 0.45; Zn 2.90 0.89 -0.13; Zn -2.84 -0.88 -0.66; Ga 1.24 -2.82 0.41; Zn -2.38 2.04 -0.61; Ga 1.87 -0.50 2.70; Ga -0.21 2.84 1.74; In -0.45 0.29 -3.30; O -2.42 -0.10 -2.42; Ga 2.01 -1.64 -2.32; In -1.62 -2.63 1.78; O 1.19 -3.05 -1.42; O 2.95 0.77 1.87"}, "hops": [{"top_eV": 4.68, "top_is": "the highest point of a pull or a band, as no saddle converged", "neighbours_at_the_top_Å": "O 1.74, O 1.83, O 1.84, O 1.84, O 2.21", "next_site_eV": 0.31, "neighbours_there_Å": "O 1.74, O 1.80, O 1.86, O 1.95, O 2.15, O 2.34", "guest_moves_Å": 0.1, "film's_largest_move_Å": 1.1}, {"top_eV": 4.78, "top_is": "the highest point of a pull or a band, as no saddle converged", "neighbours_at_the_top_Å": "O 1.73, O 1.80, O 1.93, O 2.02, O 2.34, O 2.42, O 2.63", "next_site_eV": 0.33, "neighbours_there_Å": "O 1.75, O 1.78, O 1.81, O 1.98, O 2.29, O 2.43", "guest_moves_Å": 3.8, "film's_largest_move_Å": 2.7, "lesser_sites_passed": 8}, {"top_eV": 3.64, "top_is": "the highest point of a pull or a band, as no saddle converged", "neighbours_at_the_top_Å": "O 1.81, O 1.83, O 1.86, O 1.93, O 2.33", "next_site_eV": 1.37, "neighbours_there_Å": "O 1.76, O 1.79, O 1.80, O 1.80, O 2.48", "guest_moves_Å": 1.6, "film's_largest_move_Å": 1.2, "lesser_sites_passed": 1}, {"top_eV": 5.69, "neighbours_at_the_top_Å": "O 1.75, O 1.77, O 1.80, O 1.88, O 2.31", "next_site_eV": 1.33, "neighbours_there_Å": "O 1.80, O 1.87, O 1.91, O 2.00, O 2.17, O 2.62", "guest_moves_Å": 2.6, "film's_largest_move_Å": 3.6, "lesser_sites_passed": 4}, {"top_eV": 3.93, "top_is": "the highest point of a pull or a band, as no saddle converged", "neighbours_at_the_top_Å": "O 1.75, O 1.90, O 1.93, O 1.95, O 2.41, O 2.71", "next_site_eV": 1.0, "neighbours_there_Å": "O 1.72, O 1.87, O 1.89, O 1.92, O 1.99", "guest_moves_Å": 0.6, "film's_largest_move_Å": 1.4}, {"top_eV": 5.49, "top_is": "the highest point of a pull or a band, as no saddle converged", "neighbours_at_the_top_Å": "O 1.74, O 1.85, O 1.87, O 1.99, O 2.02", "next_site_eV": 2.6, "neighbours_there_Å": "O 1.76, O 1.81, O 1.84, O 1.90, O 2.23, O 2.24", "guest_moves_Å": 5.1, "film's_largest_move_Å": 3.5, "lesser_sites_passed": 4}], "film's_bonds_changed_at_the_end": {"broken": {"Ga–O": 10, "In–O": 22, "Zn–O": 20}, "made": {"Ga–O": 10, "In–O": 23, "Zn–O": 18}}, "lasting_change_in_the_film_eV": 0.34}}}, "doubts": ["Some of these results are doubtful; see the notes after them."], "notes_on_the_results": {"doubts": ["At the lowest site in cell 1, in r²SCAN, r²SCAN+rVV10, PBEsol, HSE06 and DD-PBE0, an electron lies in the film, away from the guest.", "At the lowest site in cell 1, the program questions the state or energy in HSE06 and DD-PBE0 (gap_may_close).", "At the highest top in cell 1, in r²SCAN, r²SCAN+rVV10, PBEsol, HSE06 and DD-PBE0, an electron lies in the film, away from the guest.", "At the highest top in cell 1, the program questions the state or energy in HSE06 and DD-PBE0 (gap_may_close).", "The highest top in cell 1 is the highest point of a pull or a band, as no saddle converged, so it's rough, and more often too high than too low.", "In cell 1 the guest leaves the film damaged, so a lower way probably exists, which may be a collective one.", "At the lowest site in cell 2, in r²SCAN, r²SCAN+rVV10, PBEsol, HSE06 and DD-PBE0, an electron lies in the film, away from the guest.", "At the lowest site in cell 2, the program questions the state or energy in HSE06 and DD-PBE0 (gap_may_close).", "At the highest top in cell 2, in PBEsol, an electron lies in the film, away from the guest.", "The highest top in cell 2 is the highest point of a pull or a band, as no saddle converged, so it's rough, and more often too high than too low.", "At the lowest site in cell 3, in r²SCAN, r²SCAN+rVV10, PBEsol, HSE06 and DD-PBE0, an electron lies in the film, away from the guest.", "At the lowest site in cell 3, the program questions the state or energy in HSE06 and DD-PBE0 (gap_may_close).", "At the highest top in cell 3, in r²SCAN, r²SCAN+rVV10, PBEsol, HSE06 and DD-PBE0, an electron lies in the film, away from the guest.", "At the highest top in cell 3, the program questions the state or energy in HSE06 and DD-PBE0 (gap_may_close)."]}, "run_times": ["further relaxations at one charge, in r²SCAN at the searches' cutoff, in our DFT code, 3 runs (106 atoms): 1,779 to 3,478 s each on 16 vCPUs (AMD EPYC, Intel Xeon 6975P-C).", "a stretch of the search for hops, in r²SCAN at the searches' cutoff, in our DFT code, 12 runs (106 atoms): 4,372 to 10,027 s each on 16 vCPUs (AMD EPYC, AMD EPYC 9755, Intel Xeon).", "searches for saddles and their ends with a learned potential, and not DFT, 6 runs (106 atoms): 749 to 1,204 s each on one shared H100.", "a stretch of the search for hops, in r²SCAN at the searches' cutoff, in our DFT code, 3 runs (106 atoms): 364 to 1,992 s each on one H100.", "single points in r²SCAN, with the search for lower states, in our DFT code, 12 runs (105 to 106 atoms): 142 to 1,325 s each on 8 vCPUs (AMD EPYC, Intel Xeon).", "single points in r²SCAN, then r²SCAN+rVV10, then PBEsol, with the search for lower states, in our DFT code, 6 runs (106 atoms): 162 to 587 s each on 8 vCPUs (AMD EPYC, Intel Xeon).", "single points in HSE06, then DD-PBE0, with the search for lower states, in our DFT code, 6 runs (106 atoms): 30 to 53 s each on one H100.", "relaxations of the film with the guest taken out, in r²SCAN at the searches' cutoff, in our DFT code, 3 runs (105 atoms): 636 to 785 s each on 4 vCPUs (AMD EPYC, Intel Xeon)."]}